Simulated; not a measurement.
{"film": "amorphous AlN", "guest": "Mn", "charge": "0", "method": "Plane-wave PAW DFT in our DFT code, at Γ, in fixed periodic cells with one added atom of the guest. Many starts were proposed by a learned potential, and r²SCAN found every structure here, with a cutoff of 330 eV, coarse grids and a held total spin. Energies are single points at those structures, with a free spin and the program's search for lower electronic states, in r²SCAN, r²SCAN+rVV10 and PBEsol at 570 eV, and in HSE06 and DD-PBE0 at 510 eV. (The cutoffs are smooth, and the program's warnings quote their upper ends, 10% higher.) Another method may prefer another site, spin or path than r²SCAN's. DD-PBE0 is PBE0 with 1/ε∞ of exact exchange, here 0.23. A full shell with a wide gap was tested for a magnetic state only in r²SCAN. There is no spin–orbit coupling, and no thermal or zero-point term. A cell's highest filled and lowest empty Kohn–Sham levels are given where they lie at the guest, shifted for its images, which can put them outside the gap.", "cells": "The film is modelled by 6 periodic cells, with no surface, which were chosen from 12 for a low energy and a wide gap. First the learned potential PET-MAD-S 1.6 quenched them from the melt at a median rate of about 100 K/ps, with springs to keep hot anions from pairing. r²SCAN, in an earlier build of our DFT code, then aged each by keeping whichever of over 100 local disturbances lowered it, and r²SCAN+rVV10 relaxed it to zero stress. This record uses 3 of them.", "check_against_measurements": "This film and charge haven't been checked. In the method's main check, which it missed, singly charged ions' barriers in SiO₂ and As₂Se₃ were about a quarter too low. Six looser comparisons were from 56% too low to 31% too high, and four disputed or doubtful measurements were missed by factors of 2 to 9.", "known_errors": "Cells' barriers scatter by a median 21% of their mean. A missed chain leaves a barrier too high, and a missed site too low. Searched twice as hard from another seed, 11 barriers under 2.8 eV moved by a mean of 7% (37% at worst). Higher ones are usually too high: 11 moved by a mean of 12% (39% at worst), mostly downwards. The RPA, at r²SCAN's structures, differed from 113 full shells' barriers by a mean of 4%, and VASP's r²SCAN from 14 barriers by 1%. In cells four times as large, 9 barriers at charge +1 moved by a mean of 1.4%, and 3 other saddles weren't found again. Real films have rarer and deeper traps, and other defects, than a few small cells do.", "film_alone": {"atoms_in_a_cell": {"Al": 54, "N": 54}, "density_g_per_cm3": 3.11, "r²SCAN_permittivity_at_Γ_as_a_median_of_three_cells": {"static": 9.71, "optical": 4.26}, "gap_at_Γ_eV": {"r²SCAN": 2.81, "r²SCAN+rVV10": 2.77, "PBEsol": 2.27, "HSE06": 3.54, "DD-PBE0": 4.12}}, "definitions": "A cell's barrier is the highest top on the lowest chain of hops found that takes the guest from its lowest site to a site at least 10 Å away, and counts from the lowest site. The search, in r²SCAN, pulled the guest from the low sites in many directions, ran elastic bands between some of them, converged the saddles that mattered, and relaxed to both sides of each. The other methods were run only at the first site and r²SCAN's one or two highest tops, so they can miss their own highest. It's that atom's own barrier, with no field and no other defect. The charge is the whole cell's, and the barrier has no correction for its images. The film's strain energy is that of its atoms as they stand, with the guest taken away, over the untouched film. Its lasting change compares the last site with the first, each emptied and relaxed. Two of the film's atoms count as bonded up to 0.33 Å over their covalent radii's sum, unless both are Si, Ge, B or P and they share two or more N, O or C neighbours. A bond is listed as broken or made only if their distance also changes by over 0.5 Å, and a metal's contacts with metals, Si or Ge aren't listed.", "this_charge's_mean_energy_over_the_stablest_at_mid-gap_eV": {"r²SCAN": 0.48, "HSE06": 1.04}, "mean_barrier_eV": {"r²SCAN": 3.66, "r²SCAN+rVV10": 3.66, "PBEsol": 3.5, "HSE06": 3.5, "DD-PBE0": 3.52}, "methods_spread_percent_of_r²SCAN's": 4, "methods_agree_on_the_cells'_order": true, "rates": {"about": "log₁₀ of the rate a second of such a move, from each method's mean barrier, with an assumed prefactor of 10¹³ a second, no field, and the film and the charge unchanged. An error of 0.2 eV is 1.5 powers of ten at 400 °C.", "100 °C": {"r²SCAN": -36.4, "r²SCAN+rVV10": -36.4, "PBEsol": -34.3, "HSE06": -34.3, "DD-PBE0": -34.5, "r²SCAN's_slowest_and_fastest_cells": [-38.7, -35.1]}, "400 °C": {"r²SCAN": -14.4, "r²SCAN+rVV10": -14.4, "PBEsol": -13.2, "HSE06": -13.2, "DD-PBE0": -13.4, "r²SCAN's_slowest_and_fastest_cells": [-15.7, -13.7]}}, "by_cell": {"cell 1": {"search": "15 paths that a learned potential proposed, 211 pulls and 12 bands met 114 sites and 46 converged saddles, in 10,705 force calls, of which the last 5,019 gained little or nothing.", "barrier_eV": {"r²SCAN": 3.56, "r²SCAN+rVV10": 3.55, "PBEsol": 3.39, "HSE06": 3.35, "DD-PBE0": 3.37}, "r²SCAN": {"lowest_site": {"film's_bonds_changed": {"broken": {"Al–N": 1}, "made": {"Al–N": 1}}, "neighbours_Å": "N 1.92, N 2.02, N 2.22, Al 2.30, Al 2.63", "guest's_Bader_charge_e": -0.01, "cell's_moment_μB": 3.0, "guest's_Hirshfeld_moment_μB": 3.06, "highest_filled_level": {"over_the_film's_valence_edge_eV": 1.39, "share_on_the_guest": 0.53}, "lowest_empty_level": {"over_the_film's_valence_edge_eV": 3.15, "share_on_the_guest": 0.41}, "film's_strain_energy_eV": 3.04, "atoms_within_3.6_Å_of_the_guest_xyz": "N 0.86 1.71 0.13; N -1.27 -1.57 0.11; N 1.16 -0.74 1.74; Al -1.67 0.09 -1.58; Al 2.20 0.61 1.01; Al -0.16 -2.16 1.46; Al 1.62 -0.03 -2.08; N 2.85 0.12 -0.68; Al 0.11 2.67 1.46; Al -2.89 -0.80 0.72; Al 0.71 2.72 -1.44; Al 0.06 -0.16 3.19; N -0.59 1.51 2.75; N -1.29 0.56 -3.23; N -3.39 -0.08 -0.96; Al -1.61 -3.00 -1.04"}, "highest_top": {"distance_from_the_lowest_site_Å": 7.3, "film's_bonds_changed_since_then": {"broken": {"Al–N": 3}, "made": {"Al–N": 3}}, "neighbours_Å": "N 2.00, N 2.10, N 2.27, Al 2.30, Al 2.34, Al 2.38, N 2.47", "guest's_Bader_charge_e": 0.62, "cell's_moment_μB": 3.0, "guest's_Hirshfeld_moment_μB": 3.46, "highest_filled_level": {"over_the_film's_valence_edge_eV": 2.48, "share_on_the_guest": 0.61}, "film's_strain_energy_eV": 2.83, "atoms_within_3.6_Å_of_the_guest_xyz": "N -1.91 0.60 -0.07; N 0.69 1.72 -0.99; N -0.41 -1.68 1.47; Al 2.18 0.46 -0.60; Al 0.52 -2.26 -0.31; Al -1.56 -0.17 1.78; N -0.73 -1.69 -1.65; Al -1.16 2.17 -0.83; N 2.21 -1.47 -0.76; N 2.33 0.94 1.20; Al -2.37 -0.79 -1.31; N -0.52 1.04 2.81; Al 1.50 1.04 2.80; Al 1.01 3.25 0.40; Al 1.03 -2.00 2.74"}, "hops": [{"top_eV": 2.8, "neighbours_at_the_top_Å": "N 2.00, N 2.01, Al 2.33, Al 2.51, Al 2.51, N 2.63, Al 2.94, Al 3.06", "next_site_eV": 1.51, "neighbours_there_Å": "N 1.97, N 2.17, N 2.20, N 2.23, Al 2.26, Al 2.43, Al 2.44", "guest_moves_Å": 3.9, "film's_largest_move_Å": 0.9}, {"top_eV": 1.78, "neighbours_at_the_top_Å": "N 1.92, N 2.06, N 2.30, Al 2.34, Al 2.43, Al 2.45", "next_site_eV": 1.07, "neighbours_there_Å": "N 1.86, N 1.98, N 2.18, Al 2.44, Al 2.46, Al 2.48, Al 2.48, Al 2.52", "guest_moves_Å": 2.2, "film's_largest_move_Å": 0.4, "lesser_sites_passed": 1}, {"top_eV": 3.56, "neighbours_at_the_top_Å": "N 2.00, N 2.10, N 2.27, Al 2.30, Al 2.34, Al 2.38, N 2.47", "next_site_eV": 1.78, "neighbours_there_Å": "N 2.01, N 2.07, N 2.08, Al 2.40, Al 2.50, N 2.67", "guest_moves_Å": 2.9, "film's_largest_move_Å": 0.5}, {"top_eV": 2.26, "top_is": "the highest point of a pull or a band, as no saddle converged", "neighbours_at_the_top_Å": "N 1.94, N 1.98, Al 2.49, Al 2.59, Al 3.02", "next_site_eV": 0.03, "neighbours_there_Å": "N 1.88, N 2.01, Al 2.58, Al 2.73", "guest_moves_Å": 0.8, "film's_largest_move_Å": 1.2}, {"top_eV": 2.22, "neighbours_at_the_top_Å": "N 2.11, N 2.13, Al 2.27, N 2.34, Al 2.35, Al 2.44, Al 2.53, N 2.58", "next_site_eV": 1.97, "neighbours_there_Å": "N 2.07, N 2.24, Al 2.26, N 2.40, Al 2.47, Al 2.58, N 2.65, Al 2.73, Al 2.90", "guest_moves_Å": 2.3, "film's_largest_move_Å": 1.8, "lesser_sites_passed": 1}], "film's_bonds_changed_at_the_end": {"broken": {"Al–N": 3}, "made": {"Al–N": 3}}, "lasting_change_in_the_film_eV": 0.55}}, "cell 2": {"search": "23 paths that a learned potential proposed, 929 pulls and 26 bands met 370 sites and 119 converged saddles, in 35,065 force calls, of which the last 4,924 gained little or nothing. It had gone on from a lower site that was found after it first ended.", "barrier_eV": {"r²SCAN": 3.6, "r²SCAN+rVV10": 3.59, "PBEsol": 3.53, "HSE06": 3.36, "DD-PBE0": 3.39}, "r²SCAN": {"lowest_site": {"film's_bonds_changed": {"broken": {"Al–N": 4}, "made": {"Al–N": 2}}, "neighbours_Å": "N 1.91, N 1.98, N 2.32, Al 2.43, Al 2.52", "guest's_Bader_charge_e": 0.05, "cell's_moment_μB": 3.0, "guest's_Hirshfeld_moment_μB": 3.02, "highest_filled_level": {"over_the_film's_valence_edge_eV": 1.17, "share_on_the_guest": 0.33}, "film's_strain_energy_eV": 2.98, "atoms_within_3.6_Å_of_the_guest_xyz": "N 0.02 0.72 -1.77; N -0.62 -0.87 1.67; N -0.46 2.06 0.97; Al 2.35 0.61 -0.10; Al -1.85 0.90 -1.41; Al 1.37 -1.99 -0.73; Al -0.68 0.91 2.41; Al -2.35 -1.38 0.93; N 2.63 -1.14 0.37; N -2.90 0.22 0.08; Al 0.28 -0.76 -2.91; Al 1.07 2.97 0.56; Al 1.29 2.05 -2.34; Al 0.01 -2.36 2.54; N 2.71 1.96 1.12; N 2.02 -1.57 -2.49"}, "highest_top": {"distance_from_the_lowest_site_Å": 4.9, "film's_bonds_changed_since_then": {"broken": {"Al–N": 3}, "made": {"Al–N": 4}}, "neighbours_Å": "N 2.00, N 2.15, N 2.31, N 2.31, Al 2.38, Al 2.40, Al 2.50, N 2.65", "guest's_Bader_charge_e": 0.62, "cell's_moment_μB": 3.0, "guest's_Hirshfeld_moment_μB": 3.59, "film's_strain_energy_eV": 3.32, "atoms_within_3.6_Å_of_the_guest_xyz": "N -0.60 -0.02 -1.91; N -1.46 -0.11 1.57; N 1.29 0.49 1.86; N 2.02 -0.70 -0.88; Al 0.12 1.71 -1.66; Al -0.59 1.54 1.74; Al 2.11 -0.92 0.99; Al 0.77 -1.45 -2.03; N -1.15 2.38 0.13; Al -0.75 -1.76 1.91; Al -2.22 -0.60 -1.43; N 0.93 -2.52 1.27; N -0.10 -2.99 -1.60; N 1.84 1.60 -2.59"}, "hops": [{"top_eV": 2.49, "neighbours_at_the_top_Å": "N 1.97, N 2.09, Al 2.29, Al 2.48, N 2.56", "next_site_eV": 1.08, "neighbours_there_Å": "N 1.95, N 2.13, N 2.55, Al 2.56, Al 2.58, Al 2.62, Al 2.67", "guest_moves_Å": 2.8, "film's_largest_move_Å": 1.8, "lesser_sites_passed": 3}, {"top_eV": 2.58, "neighbours_at_the_top_Å": "N 1.87, N 2.24, Al 2.32, Al 2.40, Al 2.41, Al 2.56", "next_site_eV": 1.86, "neighbours_there_Å": "N 1.86, N 2.11, Al 2.45, N 2.45, Al 2.56, Al 2.59, N 2.67", "guest_moves_Å": 2.2, "film's_largest_move_Å": 1.7, "lesser_sites_passed": 2}, {"top_eV": 2.92, "neighbours_at_the_top_Å": "N 1.98, Al 2.22, Al 2.31, N 2.35, N 2.62, N 2.68", "next_site_eV": 2.2, "neighbours_there_Å": "N 1.98, N 2.03, N 2.11, N 2.21, Al 2.35, Al 2.51", "guest_moves_Å": 2.9, "film's_largest_move_Å": 1.7, "lesser_sites_passed": 4}, {"top_eV": 3.6, "neighbours_at_the_top_Å": "N 2.00, N 2.15, N 2.31, N 2.31, Al 2.38, Al 2.40, Al 2.50, N 2.65", "next_site_eV": 2.05, "neighbours_there_Å": "N 2.27, N 2.37, N 2.38, N 2.50, Al 2.54, Al 2.62, Al 2.65, Al 2.67, Al 2.96", "guest_moves_Å": 4.2, "film's_largest_move_Å": 1.5, "lesser_sites_passed": 5}, {"top_eV": 3.46, "neighbours_at_the_top_Å": "N 1.86, N 1.89, Al 2.31, Al 2.40, N 2.57", "next_site_eV": 1.57, "neighbours_there_Å": "N 1.98, N 2.09, N 2.29, N 2.44, Al 2.57, Al 3.10", "guest_moves_Å": 5.5, "film's_largest_move_Å": 1.2, "lesser_sites_passed": 4}, {"top_eV": 2.63, "neighbours_at_the_top_Å": "N 2.06, N 2.07, N 2.23", "next_site_eV": 2.59, "neighbours_there_Å": "N 2.05, N 2.09, N 2.14, Al 2.44", "guest_moves_Å": 1.4, "film's_largest_move_Å": 0.8}], "film's_bonds_changed_at_the_end": {"broken": {"Al–N": 7}, "made": {"Al–N": 8}}, "lasting_change_in_the_film_eV": 1.27}}, "cell 3": {"search": "5 paths that a learned potential proposed, 211 pulls and 12 bands met 136 sites and 34 converged saddles, in 10,606 force calls, of which the last 5,226 gained little or nothing.", "barrier_eV": {"r²SCAN": 3.83, "r²SCAN+rVV10": 3.84, "PBEsol": 3.58, "HSE06": 3.79, "DD-PBE0": 3.79}, "r²SCAN": {"lowest_site": {"film's_bonds_changed": {"broken": {"Al–N": 3}, "made": {"Al–N": 2}}, "neighbours_Å": "N 1.93, N 1.94, Al 2.42, N 2.60, Al 2.87", "guest's_Bader_charge_e": 0.01, "cell's_moment_μB": 3.0, "guest's_Hirshfeld_moment_μB": 2.96, "highest_filled_level": {"over_the_film's_valence_edge_eV": 1.64, "share_on_the_guest": 0.65}, "film's_strain_energy_eV": 2.53, "atoms_within_3.6_Å_of_the_guest_xyz": "N -0.78 1.73 0.34; N 1.30 -1.32 -0.56; Al -1.51 -1.44 -1.23; Al 1.19 -0.30 -2.24; N 0.17 1.24 -2.27; Al 0.30 -2.82 0.01; Al 0.22 2.62 -1.08; Al -1.94 -1.44 1.53; Al 0.14 2.43 1.75; Al -2.53 1.53 1.03; Al 2.87 -1.22 0.53; N -0.45 -2.70 1.68; Al -1.55 1.08 -2.79; N 1.87 1.88 2.12; N -2.99 -1.68 -0.02; N -2.51 0.15 2.41; N -2.42 -0.50 -2.48; Al 1.69 0.32 3.07"}, "highest_top": {"distance_from_the_lowest_site_Å": 7.5, "film's_bonds_changed_since_then": {"broken": {"Al–N": 5}, "made": {"Al–N": 3}}, "neighbours_Å": "N 1.88, N 1.96, N 2.23, Al 2.25, N 2.33, Al 2.35, Al 2.52", "guest's_Bader_charge_e": 0.01, "cell's_moment_μB": 3.0, "guest's_Hirshfeld_moment_μB": 2.71, "highest_filled_level": {"over_the_film's_valence_edge_eV": 1.61, "share_on_the_guest": 0.64}, "film's_strain_energy_eV": 4.25, "atoms_within_3.6_Å_of_the_guest_xyz": "N -1.57 0.15 1.02; N 1.92 -0.05 -0.40; N -0.90 1.13 -1.70; Al 1.73 0.13 1.44; N -0.13 -1.82 -1.45; Al -0.48 -2.26 0.44; Al -1.62 1.81 0.14; Al 0.02 -0.31 -2.51; Al 2.33 -1.84 -0.16; Al -2.88 -0.76 0.11; N 1.14 -2.87 1.01; Al -1.88 -2.09 -1.78; N 1.82 1.80 2.14; Al -1.75 -0.18 2.84; N -2.26 -2.51 0.11; Al 1.22 3.02 0.92; Al 2.98 1.30 -0.94; N -0.68 3.29 0.78"}, "hops": [{"top_eV": 3.38, "neighbours_at_the_top_Å": "N 2.09, N 2.12, N 2.21, Al 2.35, Al 2.48, N 2.56, Al 2.58, N 2.66", "next_site_eV": 1.61, "neighbours_there_Å": "N 1.85, N 1.92, Al 2.36, Al 2.37, Al 2.44, Al 2.49, N 2.64, Al 2.82", "guest_moves_Å": 6.0, "film's_largest_move_Å": 1.7, "lesser_sites_passed": 7}, {"top_eV": 3.7, "neighbours_at_the_top_Å": "N 2.02, N 2.07, N 2.18, Al 2.34, Al 2.35, Al 2.37, N 2.51, Al 2.56", "next_site_eV": 2.99, "neighbours_there_Å": "N 1.92, N 2.02, Al 2.38, N 2.42, Al 2.52, Al 2.56, N 2.62, N 2.67", "guest_moves_Å": 3.6, "film's_largest_move_Å": 1.0, "lesser_sites_passed": 4}, {"top_eV": 3.55, "neighbours_at_the_top_Å": "N 1.90, N 2.29, Al 2.42, N 2.47, N 2.48, Al 2.51", "next_site_eV": 1.27, "neighbours_there_Å": "N 1.92, N 2.06, N 2.45, Al 2.46, N 2.56, Al 2.79", "guest_moves_Å": 2.5, "film's_largest_move_Å": 2.3, "lesser_sites_passed": 4}, {"top_eV": 2.74, "top_is": "the highest point of a pull or a band, as no saddle converged", "neighbours_at_the_top_Å": "N 2.05, N 2.16, N 2.20, Al 2.88", "next_site_eV": 1.99, "neighbours_there_Å": "N 1.98, N 2.02, N 2.39, Al 2.46, Al 2.46, N 2.58", "guest_moves_Å": 1.0, "film's_largest_move_Å": 1.2, "lesser_sites_passed": 2}, {"top_eV": 3.83, "neighbours_at_the_top_Å": "N 1.88, N 1.96, N 2.23, Al 2.25, N 2.33, Al 2.35, Al 2.52", "next_site_eV": 2.92, "neighbours_there_Å": "N 1.84, N 1.99, Al 2.32, Al 2.37, N 2.57", "guest_moves_Å": 2.2, "film's_largest_move_Å": 1.3, "lesser_sites_passed": 1}, {"top_eV": 3.44, "neighbours_at_the_top_Å": "N 2.05, N 2.07, N 2.37, Al 2.45, Al 2.46, Al 2.47, Al 2.50, N 2.66, N 2.67, Al 2.73", "next_site_eV": 3.43, "neighbours_there_Å": "N 2.10, N 2.17, N 2.35, Al 2.44, Al 2.46, Al 2.48, N 2.53, N 2.54, Al 2.56, Al 2.58", "guest_moves_Å": 1.2, "film's_largest_move_Å": 0.8, "lesser_sites_passed": 2}], "film's_bonds_changed_at_the_end": {"broken": {"Al–N": 3}, "made": {"Al–N": 4}}, "lasting_change_in_the_film_eV": -0.5}}}, "doubts": ["Some of these results are doubtful; see the notes after them."], "notes_on_the_results": {"doubts": ["At the highest top in cell 1, in r²SCAN, r²SCAN+rVV10, PBEsol and HSE06, an electron lies in the film, away from the guest.", "In cell 1 a clearly lower chain also goes 10 Å, but was followed only as far as a shallow site, so the barrier may be too high.", "At the highest top in cell 2, in r²SCAN, r²SCAN+rVV10, PBEsol, HSE06 and DD-PBE0, an electron lies in the film, away from the guest.", "At the highest top in cell 2, the state in HSE06 and DD-PBE0 has a moment of about 5 μB, but the structure was found with 3.", "In cell 2 the guest leaves the film damaged, so a lower way probably exists, which may be a collective one."]}, "run_times": ["further relaxations at one charge, in r²SCAN at the searches' cutoff, in our DFT code, 3 runs (109 atoms): 91 to 110 s each on one H100.", "a stretch of the search for hops, in r²SCAN at the searches' cutoff, in our DFT code, 9 runs (109 atoms): 543 to 2,398 s each on one H100.", "searches for saddles and their ends with a learned potential, and not DFT, 8 runs (109 atoms): 196 to 429 s each on one shared H100.", "saddles from proposed paths, in r²SCAN at the searches' cutoff, in our DFT code, 4 runs (109 atoms): 229 to 485 s each on one H100.", "bands that could complete a lower chain, in r²SCAN at the searches' cutoff, in our DFT code, 4 runs (109 atoms): 55 to 131 s each on one H100.", "single points in r²SCAN, with the search for lower states, in our DFT code, 13 runs (108 to 109 atoms): 35 to 557 s each on 8 vCPUs (AMD EPYC 9755).", "single points in r²SCAN, then r²SCAN+rVV10, then PBEsol, with the search for lower states, in our DFT code, 8 runs (109 atoms): 156 to 256 s each on 8 vCPUs (AMD EPYC 9755).", "single points in HSE06, then DD-PBE0, with the search for lower states, in our DFT code, 8 runs (109 atoms): 22 to 54 s each on one H100.", "relaxations of the film with the guest taken out, in r²SCAN at the searches' cutoff, in our DFT code, 4 runs (108 atoms): 108 to 239 s each on 4 vCPUs (AMD EPYC 9755)."]}